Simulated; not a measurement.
{"material": "amorphous Fe₈₃B₁₀Ni₇", "nominal_atomic_percent": {"B": 10.0, "Fe": 83.0, "Ni": 7.0}, "how_its_cells_were_made": "The learned potential PET-OMat-S 1.0 cooled 4 melts of about 100 atoms (starting temperature 2600 K) at 71 to 72 K/ps, with its pressure corrected to DFT's, to 45% of their starting temperature, and then to 300 K in a few ps. VASP, in r²SCAN at one k-point, with collinear spin from a ferromagnetic start, then relaxed each glass's atoms and volume at 0 K. So fast a quench leaves more disorder than a real glass has, and the composition may really crystallise or unmix.", "cell": "Number 4 of 4. One cell's values scatter about the glass's.", "atoms_in_the_cell": {"B": 10, "Fe": 83, "Ni": 7}, "structure": {"method": "A learned potential's quench, relaxed in r²SCAN by VASP.", "cubic_cell_side_angstrom": 10.416, "positions_angstrom": {"B": [[8.71, 1.61, 5.71], [4.53, 3.35, 2.21], [7.91, 5.85, 0.45], [2.46, 7.13, 2.52], [0.39, 2.36, 3.05], [6.6, 8.74, 7.81], [4.03, 7.39, 7.28], [5.28, 4.44, 6.03], [9.43, 0.62, 8.53], [7.39, 8.87, 4.77]], "Fe": [[4.37, 6.3, 5.49], [2.96, 1.08, 7.62], [6.66, 2.43, 5.41], [9.58, 8.92, 4.77], [4.26, 5.12, 7.68], [8.78, 3.85, 6.06], [2.15, 8.54, 8.25], [5.69, 1.48, 8.18], [8.14, 2.08, 7.74], [1.38, 10.09, 6.23], [4.02, 7.84, 3.69], [8.9, 2.66, 3.9], [8.82, 5.99, 7.37], [4.01, 1.12, 1.84], [5.33, 4.15, 4.07], [10.09, 5.5, 0.45], [0.27, 1.93, 7.06], [2.99, 8.36, 5.87], [0.94, 9.02, 0.08], [0.43, 7.7, 6.4], [4.62, 9.37, 8.02], [6.45, 3.9, 7.75], [0.34, 6.66, 8.79], [6.42, 6.89, 3.78], [7.62, 4.54, 3.83], [3.87, 6.97, 9.29], [3.55, 10.08, 4.14], [9.16, 6.47, 4.74], [5.59, 8.39, 5.82], [0.52, 3.32, 1.12], [3.01, 4.36, 5.2], [2.39, 3.17, 3.06], [5.66, 0.38, 0.01], [1.87, 5.21, 1.83], [4.41, 1.98, 4.05], [1.8, 6.34, 4.43], [7.01, 0.03, 6.35], [1.03, 0.29, 8.81], [1.44, 8.73, 4.08], [6.57, 2.18, 2.6], [6.88, 5.6, 5.87], [1.65, 2.54, 9.28], [10.25, 4.68, 3.24], [1.33, 0.96, 0.9], [4.37, 2.78, 6.51], [5.95, 6.84, 7.76], [6.05, 5.63, 9.83], [2.17, 3.59, 7.22], [7.49, 10.1, 1.43], [10.22, 9.76, 2.35], [8.17, 0.37, 3.96], [8.24, 4.46, 9.3], [4.36, 7.16, 1.28], [4.03, 4.98, 0.48], [1.96, 7.01, 0.37], [8.28, 3.79, 1.34], [6.12, 4.98, 1.83], [9.76, 2.3, 9.7], [7.55, 10.11, 8.87], [2.07, 4.93, 9.52], [8.54, 6.12, 2.35], [10.41, 4.18, 8.29], [3.5, 9.22, 10.28], [9.18, 7.95, 0.6], [6.78, 7.42, 1.28], [5.55, 2.91, 0.31], [8.21, 8.4, 2.95], [9.77, 8.83, 8.52], [9.38, 10.3, 6.68], [0.7, 3.22, 4.98], [7.87, 7.25, 9.16], [9.45, 0.01, 0.07], [0.43, 5.23, 6.08], [2.52, 9.16, 1.98], [9.23, 1.57, 1.86], [5.93, 10.23, 3.97], [4.67, 0.42, 6.07], [5.87, 8.44, 9.86], [8.07, 8.1, 6.6], [5.13, 9.32, 1.9], [2.28, 6.22, 7.15], [3.52, 1.08, 9.88], [0.32, 7.27, 2.44]], "Ni": [[0.02, 0.87, 4.59], [2.93, 3.03, 0.78], [2.42, 1.7, 5.39], [3.86, 5.52, 3.03], [7.56, 1.82, 10.31], [4.03, 3.2, 8.94], [1.82, 0.79, 3.17]]}}, "density": {"method": "The volume that VASP's r²SCAN gave after the learned potential's quench.", "known_error": "Against 31 measured amorphous metals it was 3% high on average, and its root-mean-square error in a change was 9%.", "g_per_cm3": 7.57}}